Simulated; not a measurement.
{"material": "monolayer h-BN on Y(0001)", "family": "monolayer boron nitride on conductors", "design": {"channel": "h-BN", "contact": "Y", "face": null}, "system": "monolayer h-BN on Y(0001)", "channel": "h-BN", "contact": "Y", "contact_structure": "hcp", "contact_face": "(0001)", "method": "One unstrained sheet on a slab of the contact, relaxed in r²SCAN+rVV10 by our DFT code, with 0.1 eV of Gaussian smearing, from a structure that the learned potential PET-MAD had chosen and relaxed. The free sheet's HSE06 band edges, with spin–orbit shifts from r²SCAN in VASP, are placed by the electrostatic potential at the sheet's innermost atoms. The values are the cells' weighted mean.", "check_against_measurements": {"summary": "Against published spectra on nine clean conductors (graphite, and faces of Cu, Ni, Pt, Ir, Rh and Ru, such as those of Fernandez et al.), the hole barriers were all too low, by 0.49 eV on average. The change from one contact to another was 0.40 eV off (root mean square), against 0.93 for predicting no change, or 0.39 against 0.52 without Ni. Rh counts at the upper of its two bands, and Ru at an upper band that was read by eye from a figure of Brugger et al. (2008). With the value that they state, the change is 1.14 eV off, against 1.44. A tenth measured contact gave no result. The other properties, the metallic compounds and the layered conductors but graphite weren't compared. These figures are from single relaxations, with no second start close to the contact.", "properties": {"hole barrier": {"bar": "missed, with an error in a change of 1.14 eV if Ru counts at its source's own value, against a bar of 0.40 and 1.44 for predicting no change, though the least resolved change rests on the 0.40 eV that its upper band gives", "least_change_taken_as_resolved": "0.4 eV"}}}, "known_limit": "A grown sheet's large moiré, with its tightly and loosely bound regions, isn't represented. Free h-BN's calculated conduction edge lies at Γ and near the vacuum level, so it is probably a diffuse state outside the sheet, which a contact would move. It was shifted rigidly all the same. The barrier to the sheet's own band at K is about 0.5 eV higher.", "limits": "This is an ideal, clean and static contact to an undoped sheet, unlike a metal that is evaporated straight onto one. The free sheet's edges are moved rigidly, which leaves out the contact's screening of the gap and the mixing of their states. Barriers read from transistors can be far lower. Only pure Fe, Co and Ni have spin, and no charge density wave is looked for, though a contact's free top layer can relax into one. The sheet can shift one thin slab's work function by up to about 0.3 eV.", "caution": "Some of these results are doubtful; see the notes after them.", "definitions": "The electron barrier is the sheet's conduction edge less the Fermi level, and the hole barrier the Fermi level less its valence edge. The spacing is between the two facing planes of atoms. The work of separation parts the two without letting either relax.", "free_sheet": {"structure": "honeycomb", "lattice_A": [2.499, 2.499], "ionisation_energy_eV": 6.576, "electron_affinity_eV": 0.955}, "values": {"electron_barrier_eV": 1.449, "hole_barrier_eV": 4.172, "work_function_of_slab_underside_eV": 3.335, "vacuum_level_change_on_adding_sheet_eV": -0.686, "rigid_work_of_separation_J_per_m2": 1.263, "spacing_between_outer_planes_A": 2.592}, "cells": [{"contact_thickness": "4 planes", "contact_strains": [-0.0001, -0.0001], "area_A2": 151.48, "weight": 0.5, "values": {"electron_barrier_eV": 1.451, "hole_barrier_eV": 4.17, "work_function_of_slab_underside_eV": 3.327, "vacuum_level_change_on_adding_sheet_eV": -0.672, "rigid_work_of_separation_J_per_m2": 1.249, "spacing_between_outer_planes_A": 2.59}, "largest_force_eV_per_A": 0.036, "structure_from_learned_potential": {"cell_A": [[-2.499, 12.987, 0.0], [-9.998, -8.658, 0.0], [0.0, 0.0, 26.588]], "symbols": ["B", "N", "B", "N", "B", "N", "B", "N", "B", "N", "B", "N", "B", "N", "B", "N", "B", "N", "B", "N", "B", "N", "B", "N", "B", "N", "B", "N", "B", "N", "B", "N", "B", "N", "B", "N", "B", "N", "B", "N", "B", "N", "B", "N", "B", "N", "B", "N", "B", "N", "B", "N", "B", "N", "B", "N", "Y", "Y", "Y", "Y", "Y", "Y", "Y", "Y", "Y", "Y", "Y", "Y", "Y", "Y", "Y", "Y", "Y", "Y", "Y", "Y", "Y", "Y", "Y", "Y", "Y", "Y", "Y", "Y", "Y", "Y", "Y", "Y", "Y", "Y", "Y", "Y", "Y", "Y", "Y", "Y", "Y", "Y", "Y", "Y", "Y", "Y", "Y", "Y", "Y", "Y", "Y", "Y"], "positions_A": [[-16.4, 0.035, 19.576], [-16.399, 1.478, 19.578], [-17.649, 2.199, 19.577], [-17.649, 3.642, 19.582], [-15.15, 2.2, 19.58], [-15.15, 3.643, 19.588], [-16.4, 4.364, 19.583], [-16.4, 5.808, 19.572], [-17.649, 6.528, 19.571], [-17.649, 7.971, 19.558], [-18.9, 8.693, 19.576], [-18.9, 10.136, 19.572], [-12.65, 2.199, 19.571], [-12.65, 3.642, 19.566], [-13.901, 4.364, 19.582], [-13.9, 5.807, 19.574], [-15.15, 6.529, 19.574], [-15.15, 7.972, 19.559], [-16.4, 8.692, 19.566], [-16.4, 10.135, 19.569], [-17.65, 10.856, 19.574], [-17.649, 12.3, 19.567], [-11.4, 4.363, 19.576], [-11.4, 5.806, 19.578], [-12.65, 6.528, 19.582], [-12.65, 7.972, 19.575], [-13.9, 8.694, 19.572], [-13.9, 10.136, 19.581], [-15.15, 10.857, 19.578], [-15.15, 12.3, 19.582], [-16.399, 13.022, 19.577], [-16.399, 14.465, 19.57], [-10.151, 6.527, 19.581], [-10.15, 7.971, 19.572], [-11.4, 8.692, 19.578], [-11.4, 10.136, 19.573], [-12.651, 10.858, 19.58], [-12.651, 12.301, 19.579], [-13.901, 13.021, 19.58], [-13.9, 14.464, 19.566], [-7.653, 6.528, 19.578], [-7.652, 7.971, 19.569], [-8.901, 8.693, 19.573], [-8.901, 10.136, 19.567], [-10.151, 10.857, 19.573], [-10.15, 12.3, 19.569], [-11.401, 13.022, 19.578], [-11.4, 14.466, 19.57], [-12.65, 15.186, 19.576], [-12.65, 16.629, 19.578], [-8.9, 13.021, 19.575], [-8.9, 14.464, 19.568], [-10.15, 15.187, 19.579], [-10.15, 16.63, 19.584], [-11.401, 17.351, 19.585], [-11.401, 18.794, 19.585], [0.005, -0.003, 15.344], [-1.532, 3.32, 15.347], [-3.65, 0.323, 15.351], [-5.764, -2.67, 15.345], [-7.877, -5.661, 15.346], [-3.065, 6.657, 15.35], [-5.179, 3.654, 15.372], [-7.303, 0.665, 15.353], [-9.413, -2.334, 15.346], [-4.605, 9.982, 15.34], [-6.716, 6.989, 15.347], [-8.835, 4.0, 15.354], [-10.95, 1.0, 15.344], [-1.923, -0.888, 12.626], [-3.461, 2.442, 12.626], [-5.576, -0.555, 12.626], [-7.69, -3.552, 12.626], [-9.805, -6.549, 12.626], [-4.999, 5.772, 12.626], [-7.114, 2.775, 12.626], [-9.229, -0.222, 12.626], [-1.346, 5.439, 12.626], [-6.537, 9.102, 12.626], [-8.652, 6.105, 12.626], [-10.767, 3.108, 12.626], [-2.884, 8.769, 12.626], [0.0, 0.0, 9.732], [-1.538, 3.33, 9.732], [-3.653, 0.333, 9.732], [-5.768, -2.664, 9.732], [-7.883, -5.661, 9.732], [-3.076, 6.66, 9.732], [-5.191, 3.663, 9.732], [-7.306, 0.666, 9.732], [-9.421, -2.331, 9.732], [-4.614, 9.99, 9.732], [-6.729, 6.993, 9.732], [-8.844, 3.996, 9.732], [-10.959, 0.999, 9.732], [-1.923, -0.888, 7.0], [-3.461, 2.442, 7.0], [-5.576, -0.555, 7.0], [-7.69, -3.552, 7.0], [-9.805, -6.549, 7.0], [-4.999, 5.772, 7.0], [-7.114, 2.775, 7.0], [-9.229, -0.222, 7.0], [-1.346, 5.439, 7.0], [-6.537, 9.102, 7.0], [-8.652, 6.105, 7.0], [-10.767, 3.108, 7.0], [-2.884, 8.769, 7.0]]}, "structure_after_dft": {"cell_A": [[-2.499, 12.987, 0.0], [-9.998, -8.658, 0.0], [0.0, 0.0, 26.588]], "symbols": ["B", "N", "B", "N", "B", "N", "B", "N", "B", "N", "B", "N", "B", "N", "B", "N", "B", "N", "B", "N", "B", "N", "B", "N", "B", "N", "B", "N", "B", "N", "B", "N", "B", "N", "B", "N", "B", "N", "B", "N", "B", "N", "B", "N", "B", "N", "B", "N", "B", "N", "B", "N", "B", "N", "B", "N", "Y", "Y", "Y", "Y", "Y", "Y", "Y", "Y", "Y", "Y", "Y", "Y", "Y", "Y", "Y", "Y", "Y", "Y", "Y", "Y", "Y", "Y", "Y", "Y", "Y", "Y", "Y", "Y", "Y", "Y", "Y", "Y", "Y", "Y", "Y", "Y", "Y", "Y", "Y", "Y", "Y", "Y", "Y", "Y", "Y", "Y", "Y", "Y", "Y", "Y", "Y", "Y"], "positions_A": [[-16.234, -0.018, 17.86], [-16.234, 1.427, 17.928], [-17.502, 2.139, 17.821], [-17.475, 3.601, 17.9], [-14.985, 2.147, 17.919], [-14.977, 3.598, 17.953], [-16.232, 4.322, 18.012], [-16.216, 5.744, 17.777], [-17.476, 6.458, 17.406], [-17.489, 7.935, 17.467], [-18.707, 8.639, 17.702], [-18.722, 10.094, 17.802], [-12.508, 2.184, 17.207], [-12.478, 3.643, 17.687], [-13.717, 4.328, 17.962], [-13.728, 5.761, 18.169], [-14.97, 6.473, 17.896], [-14.944, 7.906, 17.715], [-16.173, 8.661, 17.22], [-16.206, 10.115, 17.67], [-17.46, 10.812, 17.778], [-17.476, 12.256, 17.913], [-11.237, 4.339, 17.911], [-11.231, 5.767, 18.176], [-12.48, 6.485, 18.184], [-12.48, 7.928, 18.108], [-13.735, 8.634, 17.998], [-13.737, 10.087, 17.994], [-14.985, 10.815, 17.946], [-14.979, 12.262, 17.861], [-16.235, 12.993, 17.814], [-16.261, 14.423, 17.657], [-9.993, 6.494, 17.975], [-10.009, 7.899, 17.66], [-11.241, 8.644, 17.816], [-11.254, 10.085, 17.668], [-12.475, 10.799, 17.937], [-12.481, 12.243, 17.874], [-13.725, 12.986, 17.808], [-13.723, 14.406, 17.566], [-7.471, 6.481, 17.908], [-7.46, 7.898, 17.698], [-8.718, 8.604, 17.233], [-8.702, 10.095, 17.511], [-9.982, 10.828, 17.3], [-9.977, 12.276, 17.714], [-11.229, 12.974, 17.8], [-11.228, 14.42, 17.808], [-12.487, 15.144, 17.678], [-12.476, 16.598, 17.839], [-8.739, 12.979, 17.86], [-8.748, 14.417, 17.752], [-9.979, 15.147, 17.817], [-9.988, 16.599, 17.847], [-11.226, 17.308, 18.023], [-11.233, 18.75, 17.967], [0.052, -0.163, 15.153], [-1.76, 3.377, 15.229], [-3.716, 0.41, 15.353], [-5.892, -2.705, 15.065], [-7.784, -5.534, 15.14], [-3.152, 6.477, 15.243], [-5.143, 3.599, 14.994], [-7.278, 0.652, 15.366], [-9.327, -2.269, 15.192], [-4.495, 10.103, 15.183], [-6.846, 7.124, 15.29], [-8.879, 4.041, 15.376], [-11.064, 1.061, 15.071], [-1.923, -0.888, 12.33], [-3.461, 2.442, 12.33], [-5.576, -0.555, 12.33], [-7.69, -3.552, 12.33], [-9.805, -6.549, 12.33], [-4.999, 5.772, 12.33], [-7.114, 2.775, 12.33], [-9.229, -0.222, 12.33], [-1.346, 5.439, 12.33], [-6.537, 9.102, 12.33], [-8.652, 6.105, 12.33], [-10.767, 3.108, 12.33], [-2.884, 8.769, 12.33], [0.0, 0.0, 9.466], [-1.538, 3.33, 9.466], [-3.653, 0.333, 9.466], [-5.768, -2.664, 9.466], [-7.883, -5.661, 9.466], [-3.076, 6.66, 9.466], [-5.191, 3.663, 9.466], [-7.306, 0.666, 9.466], [-9.421, -2.331, 9.466], [-4.614, 9.99, 9.466], [-6.729, 6.993, 9.466], [-8.844, 3.996, 9.466], [-10.959, 0.999, 9.466], [-1.923, -0.888, 6.678], [-3.461, 2.442, 6.678], [-5.576, -0.555, 6.678], [-7.69, -3.552, 6.678], [-9.805, -6.549, 6.678], [-4.999, 5.772, 6.678], [-7.114, 2.775, 6.678], [-9.229, -0.222, 6.678], [-1.346, 5.439, 6.678], [-6.537, 9.102, 6.678], [-8.652, 6.105, 6.678], [-10.767, 3.108, 6.678], [-2.884, 8.769, 6.678]]}}, {"contact_thickness": "5 planes", "contact_strains": [-0.0001, -0.0001], "area_A2": 151.48, "weight": 0.5, "values": {"electron_barrier_eV": 1.447, "hole_barrier_eV": 4.173, "work_function_of_slab_underside_eV": 3.342, "vacuum_level_change_on_adding_sheet_eV": -0.7, "rigid_work_of_separation_J_per_m2": 1.278, "spacing_between_outer_planes_A": 2.593}, "largest_force_eV_per_A": 0.03, "structure_from_learned_potential": {"cell_A": [[-2.499, 12.987, 0.0], [-9.998, -8.658, 0.0], [0.0, 0.0, 29.435]], "symbols": ["B", "N", "B", "N", "B", "N", "B", "N", "B", "N", "B", "N", "B", "N", "B", "N", "B", "N", "B", "N", "B", "N", "B", "N", "B", "N", "B", "N", "B", "N", "B", "N", "B", "N", "B", "N", "B", "N", "B", "N", "B", "N", "B", "N", "B", "N", "B", "N", "B", "N", "B", "N", "B", "N", "B", "N", "Y", "Y", "Y", "Y", "Y", "Y", "Y", "Y", "Y", "Y", "Y", "Y", "Y", "Y", "Y", "Y", "Y", "Y", "Y", "Y", "Y", "Y", "Y", "Y", "Y", "Y", "Y", "Y", "Y", "Y", "Y", "Y", "Y", "Y", "Y", "Y", "Y", "Y", "Y", "Y", "Y", "Y", "Y", "Y", "Y", "Y", "Y", "Y", "Y", "Y", "Y", "Y", "Y", "Y", "Y", "Y", "Y", "Y", "Y", "Y", "Y", "Y", "Y", "Y", "Y"], "positions_A": [[-16.415, 0.041, 22.424], [-16.414, 1.484, 22.426], [-17.664, 2.205, 22.424], [-17.664, 3.648, 22.429], [-15.165, 2.206, 22.428], [-15.165, 3.649, 22.435], [-16.415, 4.37, 22.43], [-16.415, 5.813, 22.417], [-17.664, 6.534, 22.416], [-17.664, 7.977, 22.403], [-18.915, 8.699, 22.42], [-18.915, 10.142, 22.417], [-12.666, 2.204, 22.422], [-12.665, 3.648, 22.418], [-13.916, 4.37, 22.43], [-13.915, 5.813, 22.421], [-15.166, 6.535, 22.42], [-15.165, 7.978, 22.406], [-16.415, 8.698, 22.411], [-16.415, 10.141, 22.415], [-17.665, 10.862, 22.42], [-17.664, 12.306, 22.414], [-11.416, 4.368, 22.426], [-11.415, 5.811, 22.427], [-12.665, 6.534, 22.43], [-12.664, 7.978, 22.422], [-13.915, 8.7, 22.419], [-13.915, 10.142, 22.428], [-15.165, 10.862, 22.424], [-15.165, 12.306, 22.428], [-16.415, 13.027, 22.424], [-16.414, 14.471, 22.419], [-10.166, 6.533, 22.429], [-10.165, 7.976, 22.419], [-11.416, 8.698, 22.425], [-11.416, 10.142, 22.419], [-12.666, 10.863, 22.427], [-12.666, 12.307, 22.426], [-13.916, 13.027, 22.427], [-13.915, 14.47, 22.416], [-7.668, 6.534, 22.425], [-7.667, 7.977, 22.417], [-8.916, 8.699, 22.422], [-8.916, 10.142, 22.415], [-10.167, 10.863, 22.421], [-10.166, 12.306, 22.417], [-11.416, 13.027, 22.426], [-11.416, 14.471, 22.417], [-12.666, 15.192, 22.424], [-12.666, 16.635, 22.428], [-8.916, 13.026, 22.422], [-8.915, 14.47, 22.413], [-10.165, 15.192, 22.424], [-10.165, 16.635, 22.428], [-11.416, 17.356, 22.432], [-11.416, 18.8, 22.433], [0.003, -0.004, 18.189], [-1.533, 3.32, 18.191], [-3.65, 0.325, 18.193], [-5.766, -2.671, 18.191], [-7.878, -5.662, 18.193], [-3.064, 6.657, 18.194], [-5.182, 3.657, 18.217], [-7.3, 0.666, 18.195], [-9.411, -2.334, 18.19], [-4.605, 9.981, 18.184], [-6.716, 6.99, 18.192], [-8.836, 3.999, 18.196], [-10.948, 1.0, 18.19], [-1.923, -0.888, 15.469], [-3.461, 2.442, 15.469], [-5.576, -0.555, 15.469], [-7.69, -3.552, 15.469], [-9.805, -6.549, 15.469], [-4.999, 5.772, 15.469], [-7.114, 2.775, 15.469], [-9.229, -0.222, 15.469], [-1.346, 5.439, 15.469], [-6.537, 9.102, 15.469], [-8.652, 6.105, 15.469], [-10.767, 3.108, 15.469], [-2.884, 8.769, 15.469], [0.0, 0.0, 12.582], [-1.538, 3.33, 12.582], [-3.653, 0.333, 12.582], [-5.768, -2.664, 12.582], [-7.883, -5.661, 12.582], [-3.076, 6.66, 12.582], [-5.191, 3.663, 12.582], [-7.306, 0.666, 12.582], [-9.421, -2.331, 12.582], [-4.614, 9.99, 12.582], [-6.729, 6.993, 12.582], [-8.844, 3.996, 12.582], [-10.959, 0.999, 12.582], [-1.923, -0.888, 9.73], [-3.461, 2.442, 9.73], [-5.576, -0.555, 9.73], [-7.69, -3.552, 9.73], [-9.805, -6.549, 9.73], [-4.999, 5.772, 9.73], [-7.114, 2.775, 9.73], [-9.229, -0.222, 9.73], [-1.346, 5.439, 9.73], [-6.537, 9.102, 9.73], [-8.652, 6.105, 9.73], [-10.767, 3.108, 9.73], [-2.884, 8.769, 9.73], [0.0, 0.0, 7.0], [-1.538, 3.33, 7.0], [-3.653, 0.333, 7.0], [-5.768, -2.664, 7.0], [-7.883, -5.661, 7.0], [-3.076, 6.66, 7.0], [-5.191, 3.663, 7.0], [-7.306, 0.666, 7.0], [-9.421, -2.331, 7.0], [-4.614, 9.99, 7.0], [-6.729, 6.993, 7.0], [-8.844, 3.996, 7.0], [-10.959, 0.999, 7.0]]}, "structure_after_dft": {"cell_A": [[-2.499, 12.987, 0.0], [-9.998, -8.658, 0.0], [0.0, 0.0, 29.435]], "symbols": ["B", "N", "B", "N", "B", "N", "B", "N", "B", "N", "B", "N", "B", "N", "B", "N", "B", "N", "B", "N", "B", "N", "B", "N", "B", "N", "B", "N", "B", "N", "B", "N", "B", "N", "B", "N", "B", "N", "B", "N", "B", "N", "B", "N", "B", "N", "B", "N", "B", "N", "B", "N", "B", "N", "B", "N", "Y", "Y", "Y", "Y", "Y", "Y", "Y", "Y", "Y", "Y", "Y", "Y", "Y", "Y", "Y", "Y", "Y", "Y", "Y", "Y", "Y", "Y", "Y", "Y", "Y", "Y", "Y", "Y", "Y", "Y", "Y", "Y", "Y", "Y", "Y", "Y", "Y", "Y", "Y", "Y", "Y", "Y", "Y", "Y", "Y", "Y", "Y", "Y", "Y", "Y", "Y", "Y", "Y", "Y", "Y", "Y", "Y", "Y", "Y", "Y", "Y", "Y", "Y", "Y", "Y"], "positions_A": [[-16.226, -0.021, 20.73], [-16.226, 1.424, 20.798], [-17.495, 2.136, 20.686], [-17.467, 3.598, 20.766], [-14.977, 2.144, 20.797], [-14.969, 3.593, 20.834], [-16.225, 4.32, 20.879], [-16.209, 5.74, 20.64], [-17.47, 6.45, 20.248], [-17.483, 7.932, 20.331], [-18.698, 8.635, 20.572], [-18.714, 10.091, 20.673], [-12.499, 2.181, 20.081], [-12.471, 3.64, 20.559], [-13.71, 4.324, 20.831], [-13.721, 5.759, 21.022], [-14.965, 6.47, 20.758], [-14.937, 7.903, 20.581], [-16.168, 8.659, 20.087], [-16.199, 10.113, 20.538], [-17.452, 10.81, 20.655], [-17.468, 12.253, 20.788], [-11.23, 4.336, 20.784], [-11.223, 5.764, 21.045], [-12.473, 6.482, 21.041], [-12.474, 7.925, 20.964], [-13.729, 8.632, 20.865], [-13.73, 10.084, 20.873], [-14.977, 10.812, 20.817], [-14.971, 12.258, 20.739], [-16.227, 12.99, 20.692], [-16.252, 14.42, 20.536], [-9.986, 6.492, 20.842], [-10.002, 7.896, 20.526], [-11.234, 8.641, 20.68], [-11.247, 10.082, 20.536], [-12.468, 10.795, 20.807], [-12.474, 12.24, 20.744], [-13.717, 12.983, 20.686], [-13.714, 14.403, 20.444], [-7.462, 6.478, 20.774], [-7.452, 7.896, 20.563], [-8.711, 8.602, 20.098], [-8.696, 10.092, 20.375], [-9.976, 10.827, 20.162], [-9.971, 12.274, 20.59], [-11.22, 12.971, 20.687], [-11.222, 14.417, 20.708], [-12.48, 15.139, 20.576], [-12.468, 16.594, 20.712], [-8.732, 12.976, 20.733], [-8.742, 14.414, 20.625], [-9.971, 15.143, 20.7], [-9.98, 16.595, 20.714], [-11.217, 17.306, 20.887], [-11.225, 18.747, 20.831], [0.048, -0.166, 18.024], [-1.749, 3.373, 18.105], [-3.722, 0.418, 18.22], [-5.898, -2.708, 17.929], [-7.779, -5.543, 18.006], [-3.148, 6.475, 18.109], [-5.134, 3.596, 17.865], [-7.26, 0.645, 18.236], [-9.316, -2.275, 18.057], [-4.486, 10.092, 18.06], [-6.854, 7.13, 18.146], [-8.876, 4.046, 18.226], [-11.064, 1.058, 17.943], [-1.923, -0.888, 15.21], [-3.461, 2.442, 15.21], [-5.576, -0.555, 15.21], [-7.69, -3.552, 15.21], [-9.805, -6.549, 15.21], [-4.999, 5.772, 15.21], [-7.114, 2.775, 15.21], [-9.229, -0.222, 15.21], [-1.346, 5.439, 15.21], [-6.537, 9.102, 15.21], [-8.652, 6.105, 15.21], [-10.767, 3.108, 15.21], [-2.884, 8.769, 15.21], [0.0, 0.0, 12.361], [-1.538, 3.33, 12.361], [-3.653, 0.333, 12.361], [-5.768, -2.664, 12.361], [-7.883, -5.661, 12.361], [-3.076, 6.66, 12.361], [-5.191, 3.663, 12.361], [-7.306, 0.666, 12.361], [-9.421, -2.331, 12.361], [-4.614, 9.99, 12.361], [-6.729, 6.993, 12.361], [-8.844, 3.996, 12.361], [-10.959, 0.999, 12.361], [-1.923, -0.888, 9.504], [-3.461, 2.442, 9.504], [-5.576, -0.555, 9.504], [-7.69, -3.552, 9.504], [-9.805, -6.549, 9.504], [-4.999, 5.772, 9.504], [-7.114, 2.775, 9.504], [-9.229, -0.222, 9.504], [-1.346, 5.439, 9.504], [-6.537, 9.102, 9.504], [-8.652, 6.105, 9.504], [-10.767, 3.108, 9.504], [-2.884, 8.769, 9.504], [0.0, 0.0, 6.716], [-1.538, 3.33, 6.716], [-3.653, 0.333, 6.716], [-5.768, -2.664, 6.716], [-7.883, -5.661, 6.716], [-3.076, 6.66, 6.716], [-5.191, 3.663, 6.716], [-7.306, 0.666, 6.716], [-9.421, -2.331, 6.716], [-4.614, 9.99, 6.716], [-6.729, 6.993, 6.716], [-8.844, 3.996, 6.716], [-10.959, 0.999, 6.716]]}}], "notes_on_the_results": {"notes": ["in the first cell, the atoms of the sheet's lowest plane lie from 2.00 to 2.98 Å over the contact's top plane, and the barriers are means over places that differ by up to 0.90 eV", "in the first cell, a second start, pressed to 2.2 Å from the contact, found a lower, close minimum, which is the one given", "in the second cell, the atoms of the sheet's lowest plane lie from 2.01 to 2.97 Å over the contact's top plane, and the barriers are means over places that differ by up to 0.95 eV", "in the second cell, a second start, pressed to 2.2 Å from the contact, found a lower, close minimum, which is the one given", "the sheet is chemically bound, by over 1 J/m², so mixed states may lie in its gap, and the barriers only say where the free sheet's edges would lie"]}, "run_times": ["starting structure from the learned potential PET-MAD, 2 runs (108 to 121 atoms): 49 to 52 s each on 16 vCPUs (AMD EPYC).", "r²SCAN+rVV10 relaxation in our DFT code, 6 runs (108 to 121 atoms): 504 to 1,455 s each on 60 vCPUs (AMD EPYC).", "r²SCAN+rVV10 single point in our DFT code, 2 runs (108 to 121 atoms): 108 to 186 s each on 60 vCPUs (AMD EPYC).", "r²SCAN+rVV10 single points on the whole and its two parts in our DFT code, 2 runs (108 to 121 atoms): 173 to 427 s each on 60 vCPUs (AMD EPYC)."]}